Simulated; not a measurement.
{"formula": "YNi", "space_group": "Pnma", "property": "surface energy and work function", "of": {"face": "(1 0 0)", "termination": "Y, with Ni at 1.04 Å beneath it as cut"}, "method": {"name": "r²SCAN on a slab", "program": "dft", "known_error": "In our r²SCAN tests, work functions were 0.2 eV too low on average and up to 0.7 (37 faces of 16 crystals), and five elements' mean surface energies within 21% of measurement; compounds' are untested."}, "notes": ["The slab has no spin, so any moment that Ni would take up at the face is left out.", "The surface stress is rough: in our test on one face of a metal, it went from 0.8 to 1.9 N/m with the mesh and the thickness.", "The cut breaks 26.8 Y–Ni (2.89 to 2.90 Å) and 17.9 Y–Y (3.56 Å) bonds per nm², for the two new faces together.", "The slab is bare and stoichiometric. A learned potential (PET-OMat) chose its cut and starting positions, from which r²SCAN relaxed it. A reconstruction may have been missed, and no other thickness was tried."], "values": {"surface_energy_J_per_m2": 1.45, "work_function_eV": 2.57, "tensile_surface_stress_averaged_over_directions_N_per_m": 1.8, "outer_atoms_move_out_from_slab_middle_A": {"Y": -0.16}}, "structure": {"cell": {"a": 7.184, "b": 4.072, "c": 5.493}, "sites": [["Y", "4c", 0.1803, 0.25, 0.1322], ["Ni", "4c", 0.035, 0.25, 0.6182]], "relaxed_in": "r²SCAN", "starting_structure": "a measured one from the Crystallography Open Database", "slab": {"atoms": 16, "thickness_A": 14.4, "surface_cell": {"a": 4.07, "b": 5.49, "gamma": 90.0}}}, "ground_state": {"method": "r²SCAN", "program": "dft", "energy_above_hull_meV_per_atom": 0, "magnetic_order": "none"}, "run_times": {"this_property": ["The learned potential PET-OMat, first guess at the structure, which DFT may not use (8 atoms): 8 s on 4 vCPUs (AMD EPYC).", "The learned potential PET-OMat, screening and relaxations of candidate slabs, 3 runs (at most 112 atoms): from 24 s (1 face) to 2.7 min (14 faces) on 16 vCPUs, summing to 3.6 min.", "r²SCAN relaxation in a fixed cell (24 atoms, 36 k-points, cell with vacuum, 4 steps): 4 s on one H100 GPU.", "r²SCAN single point, 2 runs: 89 s (8 atoms, 1,260 k-points) and 2.1 min (24 atoms, 84 k-points, cell with vacuum) on 4 vCPUs (Intel Xeon).", "r²SCAN single point (8 atoms, 1,344 k-points): 12 s on 16 vCPUs (AMD EPYC).", "r²SCAN relaxation in a fixed cell, 2 runs (cell with vacuum, 4 steps): 14 s (16 atoms, 63 k-points) and 53 s (24 atoms, 54 k-points) on 16 vCPUs.", "r²SCAN single point, 3 runs: from 24 s (8 atoms, 1,400 k-points) to 2.0 min (24 atoms, 112 k-points, cell with vacuum) on 16 vCPUs (Intel Xeon), summing to 3.5 min.", "Together these used 2.5 vCPU-hours and 4 s of an H100.", "These runs were for 3 cuts of its faces together."]}}